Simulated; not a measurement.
{"formula": "Hf5Zr2N2", "space_group": "C2/m", "property": "Bader charges", "method": {"name": "r²SCAN, with Bader's analysis of the density", "program": "our DFT code", "known_error": "In our tests on over 100 crystals, our DFT code's and VASP's mean charges of an element differed by 0.01 e in the median, and by about 0.3 e at most, in perchlorates, where our DFT code's match a calculation with all the electrons."}, "notes": ["Sites are numbered by element in the order of the structure's list, and are given only where an element's atoms differ by 0.05 e or more.", "A Bader charge is not an oxidation state: in a salt it's usually smaller, and in an alloy it also counts how the atoms share the space.", "Our own script averages the atoms' charges, and gives any maximum of the density on a bond between two like atoms of a non-metal or metalloid to those atoms.", "Electrons between the atoms, as in an electride, count as an atom's unless the density has a maximum there.", "The values leave out spin–orbit coupling."], "values": {"mean_charges_e": {"Hf": 0.63, "Zr": 0.56, "N": -2.08}, "charges_of_unlike_sites_e": {"Hf1": 0.5, "Hf2": 0.25, "Hf3": 1.08}, "mean_basin_volumes_Å3": {"Hf": 19.9, "Zr": 19.7, "N": 12.1}, "electrons_outside_the_atoms_per_formula_unit": 0.11}, "structure": {"cell": {"a": 10.265, "b": 4.438, "c": 7.252, "beta": 98.11}, "sites": [["Hf", "2a", 0, 0, 0], ["Hf", "4i", 0.1414, 0, 0.4185], ["Hf", "4i", 0.2836, 0, 0.8657], ["Zr", "4i", 0.4213, 0, 0.2953], ["N", "4i", 0.2091, 0, 0.1398]], "relaxed_in": "r²SCAN", "starting_structure": "a calculated one from the Alexandria database"}, "ground_state": {"method": "r²SCAN", "program": "our DFT code", "energy_above_hull_meV_per_atom": 99, "magnetic_order": "none"}, "notes_on_the_results": {"notes": ["The density has maxima away from the nuclei, whose 0.11 electrons per formula unit belong to no atom."]}, "run_times": {"this_property": ["Our DFT code, r²SCAN single point with Bader charges (9 atoms, 576 k-points): 24 s on 16 vCPUs (AMD EPYC)."]}}